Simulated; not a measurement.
{"formula": "La4FeO8", "space_group": "Cmmm", "property": "magnetocrystalline anisotropy and orbital moments", "method": {"name": "r²SCAN with spin–orbit coupling, in the projected form, by second variation", "program": "dft", "known_error": "Our tests hardly cover such a crystal, and so don't give its error. r²SCAN has no unique form for spins that can tilt. On 60 random magnets with small cells, in the DFT code but with older PAW data and coarser k-meshes, the spin–orbit part in its multicollinear form, which we trust less, differed from the projected form's by a median of 21%, and had the other sign for 6. In the projected form, second variation came within 10% of self-consistent runs for 56 of the 58 of those that had both."}, "notes": ["These values belong to the calculated collinear order, which may well not be the real one, and another order would have others.", "None of the insulators with first-row d³ or high-spin d⁵ ions that we set against measurement had a measured anisotropy over 0.3 meV per magnetic atom. Where the calculated one was larger, PBE and r²SCAN have differed by as much as a factor of two or three.", "The anisotropy is for 0 K, and includes the dipolar energy. We haven't tested the orbital moments against measurements.", "An element's sites are numbered as they come in the structure.", "The remaining notes are on the crystal's structure and ground state.", "In our tests on oxides, the gap in r²SCAN with a U missed measured ones by 0.5 eV on average, and was about as often too wide as too narrow.", "r²SCAN+U can choose the wrong magnetic order, or give one to a crystal that really has none."], "caution": "Some of these results are doubtful; see the notes after them.", "structure": {"cell": {"a": 5.289, "b": 12.988, "c": 5.312}, "sites": [["La", "4i", 0, 0.3638, 0], ["La", "4j", 0, 0.1373, 0.5], ["Fe", "2a", 0, 0, 0], ["O", "4i", 0, 0.1744, 0], ["O", "4j", 0, 0.3135, 0.5], ["O", "8o", 0.2431, 0, 0.2383]], "relaxed_in": "r²SCAN+U (U = 2.5 eV on Fe)", "starting_structure": "a calculated one from the Alexandria database"}, "values": {"anisotropy_constant_MJ_per_m3": 0.77, "anisotropy_energy_meV_per_magnetic_atom": 0.88, "easy_axis": "b", "hard_axis": "c", "direction_is_clear_of_the_known_error": null, "orbital_moments_μB": {"spins along b": {"Fe": 0.005, "O3": 0.002}, "spins along a": {"Fe": 0.02, "O3": 0.001}}}, "ground_state": {"method": "r²SCAN+U", "program": "dft", "energy_above_hull_meV_per_atom": 82, "magnetic_order": "antiferromagnetic"}, "notes_on_the_results": {"notes": ["In the calculated order, spins are opposed in all of the Fe–Fe pairs at 5.29 Å and in all at 5.31 Å. The real crystal's pattern can be another.", "These values may be far off, even in sign, since it is an insulator whose Fe has 4 of one spin's d orbitals, and none of the other's, over 80% full.", "Spin–orbit coupling is added to the collinear state by second variation. In r²SCAN the spin moments within atomic spheres are Fe ±2.93, O1 ±0.12, O3 ±0.08 μB. This calculation leaves out the U, so its moments and gap differ from the ground state's. Without spin–orbit coupling, and on a rough k-mesh, the gap is about 1.7 eV.", "The easiest direction comes out as b. Spins along a cost 0.88 meV per magnetic atom more, and along c, the hardest, 0.93. The barrier between the first two is K = 0.77 MJ/m³. The order has less symmetry than the crystal, and this is for the domain whose spins are reversed by the shortest step along [1 −1 0] and kept by that along [110].", "In meV per magnetic atom, the energy along a less that along b is made of +0.88 from spin–orbit coupling in second variation and +0.00 from the dipolar fields between the atoms (without a sample's shape). Half the change in each element's spin–orbit energy is La +0.01, Fe +0.92, O −0.04. That splits what two elements cause together equally between them, and would add up to the first part if second order were exact.", "Orbital moments are means over a site's atoms, projected on orthogonalised (Löwdin) atomic orbitals, in second variation, and positive where parallel to the atom's spin.", "The dipolar part is summed over the spin density of the run without spin–orbit coupling. It leaves out each atom's field on itself, taking an atom to be all the points that lie nearest to it. With touching spheres as the atoms, it would be +0.03 meV per magnetic atom, in place of +0.00.", "In its projected form, r²SCAN sees the spin density only along the direction that is being tested, so a tilt of the spins away from that direction has no exchange field.", "The finest k-mesh has 288 points, with a smearing of 0.05 eV. The directions are compared by their free energies at that smearing. The PAW data and the cutoff, of 594 eV, are the defaults of the DFT code."]}, "run_times": {"this_property": ["r²SCAN single point (26 atoms, 36 k-points, spin-polarised): 31 s on 4 vCPUs (Intel Xeon).", "NumPy and SciPy, dipolar sum over the spin density: 17 s on 4 vCPUs (Intel Xeon).", "r²SCAN single point with force-theorem magnetic anisotropy, continued from the converged state (26 atoms, 36 k-points, 288-point k-mesh for the non-self-consistent bands, spin-polarised): 7.0 min on 4 vCPUs (Intel Xeon).", "Together these used 31 vCPU-minutes."]}}